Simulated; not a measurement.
{"formula": "YHgTc2O8", "space_group": "P-3m1", "property": "magnetic ground state among collinear orders", "method": {"name": "r²SCAN+rVV10", "program": "dft", "known_error": "On oxides and halides that come out as metals without a U in our tests, it told rightly whether a magnet has a net moment or is an antiferromagnet in 25 of 44, and gave moments to 32 of 38 that have no magnetic order. Its competing phases and elements may have used any of our builds. Put on one zero, their energies agreed within 0.13 meV per atom in nine of ten, but about one magnetic run in fifty ended in another state."}, "notes": ["The moments are spins alone, and a site's is that within a sphere whose radius is about 0.4 of its atom's shortest bond.", "A label such as O1 counts that element's sites, in the structure's order.", "The values with spin–orbit coupling rest on a further run, with no atom moved and the spins started along c. All the others leave it out.", "The polarisation is averaged over about 0.1 eV.", "This is the lowest state found from 16 collinear starts. The list's distances and energies, per Tc, are from rougher runs with fewer k-points, on the structure relaxed from parallel spins.", "Without a U, r²SCAN+rVV10 can turn an insulating oxide or halide with moments into a metal.", "r²SCAN+rVV10 can give a metal moments that are too large, or that the real one lacks, and can choose the wrong order."], "caution": "Some of these results are doubtful; see the notes after them.", "structure": {"cell": {"a": 6.117, "c": 7.283}, "sites": [["Y", "1a", 0, 0, 0], ["Hg", "1b", 0, 0, 0.5], ["Tc", "2d", "1/3", "2/3", 0.2473], ["O", "2d", "1/3", "2/3", 0.4797], ["O", "6i", 0.1783, 0.8217, 0.1646]], "relaxed_in": "r²SCAN+rVV10", "starting_structure": "a calculated one from the Alexandria database"}, "values": {"magnetic_order": "ferromagnetic", "kind_of_order_is_decided_in_this_method": true, "net_moment_μB_per_formula_unit": 1.0, "magnetisation_T": 0.049, "site_moments_μB": {"Tc": 0.2, "O1": 0.04}, "spin_polarisation_at_fermi_level_percent": 93, "whole_band_gap_of_the_insulating_spin_eV": 1.73, "with_spin_orbit": {"sizes_of_spin_moments_μB": {"Tc": 0.2}, "net_spin_moment_μB_per_formula_unit": 0.99}, "without_it_on_the_same_k_points": {"sizes_of_spin_moments_μB": {"Tc": 0.2}, "net_spin_moment_μB_per_formula_unit": 1.0}, "list_of_orders": [{"order": "parallel spins", "energy_meV_per_magnetic_atom": 0}, {"order": "spins opposed in all of the Tc–Tc pairs at 5.10 Å", "energy_meV_per_magnetic_atom": 7.3}, {"order": "no moments", "energy_meV_per_magnetic_atom": 14.3}]}, "ground_state": {"method": "r²SCAN+rVV10", "program": "dft", "energy_above_hull_meV_per_atom": 125}, "notes_on_the_results": {"notes": ["By their coarse meshes of k-points, the list's energies can be several meV off.", "The crystal's strongest bonds, judged by their lengths, formed layers before its relaxation, and now form a three-dimensional network.", "The Tc ions lie on a symmetry axis and, by a rough count from the net moment, may have their d level partly filled. Uniform strains that split it led to no clearly lower state, but no run started from a Jahn–Teller distortion that alternates from ion to ion. So r²SCAN+rVV10 could have missed a gap that needs such a distortion, or an order of the orbitals or charges.", "The ground state's Fermi level lies about 0.4 eV above a gap of about 1.2 eV, with 1 electron between them for every 12 atoms. It is a half-metal, with its gap in the minority spin. The polarisation's average reaches an edge of that gap, so the polarisation isn't a half-metal's 100% in the other spin, and the crystal may only be near one."]}}